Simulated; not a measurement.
{"subject": "Segregation of Sn in place of Co to the coincidence interface of Si-terminated CoSi2(111) with two sheets of graphene", "series": ["Guests in place of Co at the coincidence interface of Si-terminated CoSi2(111) with two sheets of graphene, in which the guest changes", "Sn in place of Co at the interfaces of CoSi2 (fluorite), in which the other material or the faces that meet changes"], "method": "Plane-wave PAW r²SCAN+rVV10, at a cutoff of 510 eV, with no spin–orbit coupling, zero-point energy or entropy. The periodic cell has 192 sites and one guest for every 1.10 nm² of the interface, 11.3 Å from its images. Its size is fixed, and its second interface, whose atoms are held, is 13.9 Å away across the CoSi2. The learned potential PET-MAD proposed forms at the interface from 21 starts. r²SCAN+rVV10 relaxed 3 of those forms, mostly the likeliest to be lowest. The perfect crystal, in a cell of 96 sites, was searched likewise. Throughout, the perfect crystal included, the guest replaces one Co atom. It may prefer another sort of site, which isn't compared here. A guest beside a vacancy wasn't tried, and a large one may lie lower there. Nor was it tried on the sites of the C or inside that, where it may lie lower. Relaxations ran to 0.015 eV/Å, looser than the program's default, on 4 k-points with a Gaussian smearing of 0.25 eV. Each energy is a single point on 27 k-points, at a smearing of 0.15 eV, with a search for lower electronic states, extrapolated to no smearing. In those the program solves a few k-points and interpolates to the rest, which isn't its default, and the search's trials take a coarser mesh. The other cells' meshes are about as dense. The other methods are such single points on r²SCAN+rVV10's lowest structures, scaled to their own volume of CoSi2: rev-vdW-DF2 (390 eV, lengths × 1.0081) and RPBE+D4 (390 eV, lengths × 0.994). Neighbours are an element's atoms up to 1.25 times as far as its nearest. A segregation energy is a form's energy less that of the guest's lowest form in the perfect crystal, so a negative one means that the interface binds it. The perfect crystal's lowest form was also relaxed in r²SCAN in a cell of 324 sites. That changes its lowest energy by -0.18 eV in r²SCAN, and the segregation energies count from there. r²SCAN+rVV10, rev-vdW-DF2 and RPBE+D4 take r²SCAN's change. Whether the guest would dissolve or precipitate isn't tested.", "known_errors": "In our tests on 6 cases at interfaces, twice the area moved the lowest segregation energy by 0.04 eV on average (8% of the mean size, and at most 0.11 eV), and the change in the work of separation by 0.07 eV on average (8% of the mean size, and at most 0.18 eV). Harder searches on other potentials found a form over 0.05 eV lower, in the bulk or at the interface, in none of 20 random cases, and on the faces in 4 of 20. None of those tests had a compound wire or SiO2. ", "lab_check": "Too few measurements could be compared to pass or fail our segregation energies at interfaces. Against the only one, a loosely measured enthalpy at Al's interface with Al₂O₃, r²SCAN bound the guest too weakly, by 57% of the measured size.", "clean_interface": {"method": "r²SCAN+rVV10", "surface_cells_of_wire_and_partner": [3, 7], "angle_between_their_shortest_lattice_vectors_deg": 10.9, "wire_strain_percent": 0, "partner_principal_strains_percent": [0.1, 0.1], "wire_thickness_A": 13.9, "partner_thickness_A": 6.7, "wire_atoms_in_a_full_layer": 27, "wire_atoms_added_at_the_interface": 0, "wires_outer_layers": [{"atoms": 27, "spacing_from_the_partners_first_layer_A": 4.1}], "pairs_across_the_interface": {"Co-C": {"shortest_A": 4.15}, "Si-C": {"shortest_A": 3.4}}, "a_layer_of_the_wire": "It has 3 planes, over which its values are means. The outermost plane is 3.41 Å from the partner's first layer.", "work_of_separation_J_m2": 0.4, "work_of_parting_one_layer_within_the_wire_J_m2": 3.67, "found_by": "learned potentials' searches over translations and the number of the wire's formula units, with the lowest forms relaxed in r²SCAN+rVV10. The orientation and termination were chosen, and the interface was kept sharp."}, "in_the_perfect_crystal": [{"form": "in place of Co", "r²SCAN+rVV10": {"site_without_the_guest": {"neighbours": "8 Si at a mean 2.30 Å", "Voronoi_volume_A3": 10.5}, "guest_to_neighbours_A": {"Si": [2.6, 2.6, 2.6, 2.6, 2.6, 2.6, 2.61, 2.61]}, "guest_Voronoi_volume_A3": 15.3, "largest_move_of_the_host_A": 0.31, "guest_Bader_charge_e": -0.32}}], "at_the_interface": [{"form": "in place of Co, 1.4 Å from the plane", "such_places_per_nm2": 8.2, "r²SCAN+rVV10": {"site_without_the_guest": {"neighbours": "7 Si at a mean 2.28 Å", "Voronoi_volume_A3": 12.6}, "guest_off_that_site_A": 0.98, "guest_to_neighbours_A": {"Si": [2.57, 2.57, 2.58, 2.85, 2.85, 2.86], "C": [3.25, 3.31, 3.55, 3.64, 3.74, 3.83, 3.88, 3.91]}, "guest_Voronoi_volume_A3": 20.1, "largest_move_of_the_host_A": 0.47, "guest_Bader_charge_e": 0.15, "segregation_energy_eV": -2.73}}], "lowest_form": {"segregation_energy_eV": {"r²SCAN+rVV10": -2.73, "rev-vdW-DF2": -2.59, "RPBE+D4": -3.1}, "agreement": "The methods agree on the sign. In r²SCAN+rVV10, rev-vdW-DF2 and RPBE+D4 the interface binds the guest. They span 0.51 eV, or 16% of the largest."}, "cohesion": {"method": "The cell is parted between its two materials by 13 Å of vacuum, with a dipole correction, and relaxed. The change in the work of separation is the guest's energy on the faces less that in its lowest form at the interface (Rice and Wang's measure), so a positive one strengthens it and a negative one embrittles it. This is ideal brittle parting, with no plasticity, and it matters only as far as the guest gathers there. r²SCAN+rVV10 relaxed 2 of the potential's forms on the faces. The two materials stay joined at the cell's second interface.", "lab_check": "This sort missed its lab check, of the sign of a guest's effect on adhesion. With the guest in the lowest form that counted on either face, r²SCAN (in some cases r²SCAN+rVV10) had the right sign in 12 of 13 cases where it lowers a measured adhesion, and in 6 of 11 where it raises one (3 of 11 before we found values on oxides' faces unsound, and stopped counting them). With the guest kept on the wire's face those were 9 of 13 and 9 of 11. Most of the measurements are loose, and a bare face can be far more reactive than a real one.", "with_the_guest_on_the_face_of_the_wire": {"form": "1.6 Å beyond the outermost plane of the face of CoSi2, with one Co site left empty 2.2 Å away", "r²SCAN+rVV10": {"site_without_the_guest": {"neighbours": "7 Si at a mean 2.28 Å"}, "guest_off_that_site_A": 2.22, "guest_to_neighbours_A": {"Si": [2.69, 2.69, 2.69]}, "largest_move_of_the_host_A": 0.1, "guest_Bader_charge_e": 0.37, "change_in_work_function_eV": -0.29, "segregation_energy_eV": -3.05}, "change_in_work_of_separation_eV_per_guest": {"r²SCAN+rVV10": -0.32, "rev-vdW-DF2": -0.37, "RPBE+D4": -0.39}, "at_this_coverage": {"r²SCAN+rVV10": {"J_m2": -0.05, "percent_of_the_clean_work": -11.7}}, "agreement": "The methods agree on the sign. In r²SCAN+rVV10, rev-vdW-DF2 and RPBE+D4 it lowers the work of this parting, which may not be the easiest. They span 0.07 eV, or 18% of the largest."}, "with_the_guest_on_the_face_of_the_other_material": "No form there counted, so there's no value, though that parting may be the easier one."}, "structure": {"about": "The lowest form at the interface, relaxed in r²SCAN+rVV10, in Å, from the guest outwards. The interface is normal to z.", "cell": [[5.63, 9.751, 0.0], [-11.259, 0.0, 0.0], [0.0, 0.0, 20.642]], "atoms": "Sn 0.00 0.00 0.00; Si 2.23 -1.28 -0.11; Si 0.00 2.57 -0.11; Si -2.23 -1.28 -0.10; Si 0.00 -2.24 -1.76; Si 1.94 1.13 -1.75; Si -1.95 1.13 -1.76; Si -0.01 0.01 -3.25; C 0.64 -0.18 3.19; C -0.44 0.75 3.19; C 0.37 -1.57 3.17; C -1.78 0.29 3.16; C 1.98 0.29 3.16; C -0.17 2.15 3.17; C -0.97 -2.04 3.15; Co 1.87 -3.26 -0.98; Co -1.87 -3.25 -0.98; Co 3.76 0.01 -0.98; Co -3.76 0.01 -0.98; Co -1.89 3.25 -0.98; Co 1.88 3.25 -0.98; C -2.04 -1.11 3.15; C 2.25 1.68 3.13; C 1.17 2.61 3.15; C 1.44 -2.50 3.14; Si 0.00 -4.38 -0.36; Si 3.79 2.20 -0.35; Si -3.80 2.20 -0.36; C -2.85 1.22 3.13; C 3.05 -0.64 3.14; Co -0.01 -2.13 -4.00; Co 1.84 1.07 -4.00; Co -1.86 1.07 -4.00; C -1.24 3.07 3.14; C 2.78 -2.03 3.13; Si 3.77 -2.18 -1.82; Si -3.78 -2.18 -1.82; Si 0.00 4.36 -1.82; C -1.24 -3.43 3.12; C -2.58 2.61 3.12; C -3.38 -1.57 3.12; Si 1.88 -3.25 -3.28; Si 3.76 0.00 -3.28; Si -1.89 -3.25 -3.28; Si 1.87 3.27 -3.28; Si -3.77 0.00 -3.28; Si -1.89 3.27 -3.28; C 1.17 -3.89 3.11; C 3.59 2.15 3.10; C -4.19 0.75 3.11; C 1.44 4.00 3.12; Si 1.86 -1.07 -4.82; Si -1.88 -1.07 -4.82; Si -0.01 2.17 -4.82; C -0.17 -4.36 3.11; C 4.39 -0.18 3.11; C -4.46 -0.64 3.11; C -0.97 4.47 3.11; C -2.58 -3.89 3.11; C -3.65 -2.96 3.11; C 4.66 1.22 3.10; Si -3.77 -4.32 -0.37; Si -5.63 -1.10 -0.37; C 3.86 -2.96 3.10; Co 3.74 -2.16 -4.07; Co -3.75 -2.16 -4.07; Co -0.01 4.33 -4.07; Si 5.63 1.08 -1.77; Si 3.75 4.34 -1.77; C 3.86 3.54 3.09; C 2.78 4.47 3.10; C 2.25 -4.82 3.10; Si -0.01 -4.31 -4.78; Si 3.73 2.16 -4.78; Si -3.74 2.16 -4.78; C -0.27 0.79 6.42; C -0.54 -0.60 6.43; Co 5.63 3.25 -1.01; Co -5.63 -3.25 -1.04; C 0.53 -1.53 6.43; C 1.07 1.26 6.43; C -5.80 -1.10 3.11; Si 0.00 -2.15 -6.32; Si 1.87 1.09 -6.32; Si -1.88 1.10 -6.32; C -1.88 -1.07 6.43; C 1.87 -1.07 6.43; C 2.14 0.33 6.43; C -1.35 1.72 6.43; C -4.99 -3.43 3.10; C 6.00 1.68 3.09; Co 5.62 1.08 -4.07; Co 3.74 4.34 -4.07; C 0.26 -2.92 6.43; C 1.33 2.65 6.42; C -2.96 -0.14 6.43; C -2.69 1.25 6.43; C -2.15 -2.46 6.43; C -1.08 3.11 6.42; C 5.20 4.00 3.09; C -6.06 -2.50 3.10; Si 5.62 3.25 -3.30; Si -5.64 -3.25 -3.33; C -1.08 -3.39 6.42; C 2.94 -2.00 6.43; C 3.48 0.79 6.43; C 0.26 3.58 6.43; Co 1.87 -1.07 -7.10; Co -1.88 -1.07 -7.10; Co 0.00 2.18 -7.10; Si -3.76 -4.33 -4.81; Si -5.64 -1.08 -4.81; C 1.33 -3.85 6.42; C 2.67 3.11 6.43; C 6.27 3.07 3.09; Si 3.75 -2.15 -6.37; Si -3.75 -2.15 -6.37; Si 0.00 4.35 -6.37; C 2.67 -3.39 6.43; C -4.30 -0.60 6.42; C 3.75 2.18 6.43; C -3.76 2.18 6.43; C -5.26 -4.82 3.11; C 4.28 -1.53 6.43; C 4.55 -0.14 6.42; Si -0.01 0.01 -7.88; C -3.49 -2.92 6.43; C -2.15 4.04 6.43; C -1.35 -4.78 6.43; C -4.56 -2.00 6.43; C -3.49 3.58 6.43; Co 0.00 -4.31 -7.08; Co 3.74 2.18 -7.08; Co -3.75 2.18 -7.09; C -5.37 0.33 6.43; C 2.94 4.51 6.43; Si 5.63 1.10 -6.36; Si 3.75 4.35 -6.36; C -3.76 -4.32 6.43; C 5.09 2.65 6.43; Si -7.49 -4.32 -0.37; Si 1.87 -3.23 -7.87; Si -1.88 -3.23 -7.87; Si 3.74 0.01 -7.87; Si -3.75 0.01 -7.87; Si 1.87 3.26 -7.87; Si -1.88 3.26 -7.87; Si 7.51 4.34 -1.77; C 7.61 3.54 3.10; C -5.90 -2.46 6.42; C 6.16 1.72 6.43; Co -3.76 -4.32 -7.11; Co -5.63 -1.07 -7.10; C 5.36 4.04 6.42; C -7.67 -4.36 3.10; C -5.10 -4.78 6.43; Co 7.50 4.34 -4.07; Si -1.88 -1.07 -9.39; Si 1.87 -1.07 -9.39; Si -0.01 2.18 -9.39; C -6.17 -3.85 6.43; Si -7.51 -4.33 -4.81; Si 0.00 -2.15 9.83; Si 1.87 1.10 9.83; Si -1.88 1.10 9.83; Co -0.01 0.02 -10.15; Si 5.62 3.26 -7.86; Si -5.64 -3.24 -7.87; C 6.70 4.51 6.43; Si -0.01 -4.32 -9.39; Si 3.75 2.18 -9.39; Si -3.76 2.18 -9.39; Si 3.74 -2.15 9.83; Si -3.76 -2.15 9.83; Si 0.00 4.35 9.83; Si 7.50 4.35 -6.36; C -7.51 -4.32 6.43; Co 1.87 -3.24 -10.15; Co -1.88 -3.23 -10.15; Co 3.75 0.02 -10.15; Co -3.76 0.01 -10.15; Co 1.87 3.27 -10.15; Co -1.88 3.27 -10.15; Si -3.76 -4.32 -9.39; Si -5.64 -1.07 -9.39; Co -7.51 -4.32 -7.10; Si 5.63 1.10 9.83; Si 3.75 4.35 9.83; Co -5.64 -3.23 -10.15; Co 5.62 3.27 -10.15; Si -7.51 -4.32 -9.39; Si 7.50 4.35 9.83"}, "run_times": ["r²SCAN+rVV10 stresses of the perfect crystal, for its lattice, in the DFT code (3 atoms): 8 s on 16 vCPUs (AMD EPYC).", "relaxations with the learned potential PET-MAD, which propose the guest's sites, 3 runs (96 to 192 atoms): 63 to 347 s each on 16 vCPUs (AMD EPYC, Intel Xeon).", "r²SCAN+rVV10 relaxation, 14 runs (96 to 192 atoms): 94 to 3,849 s each on 8 vCPUs (AMD EPYC, AMD EPYC 9755, Intel Xeon).", "r²SCAN+rVV10 single point, with a search for lower electronic states, in the DFT code, 2 runs (96 atoms): 407 to 682 s each on 8 vCPUs (AMD EPYC, Intel Xeon).", "rev-vdW-DF2 stresses of the perfect crystal, for its lattice, in the DFT code (3 atoms): 11 s on 16 vCPUs (AMD EPYC).", "rev-vdW-DF2 single point, with a search for lower electronic states, in the DFT code, 2 runs (96 atoms): 286 to 304 s each on 8 vCPUs (AMD EPYC, Intel Xeon).", "RPBE+D4 stresses of the perfect crystal, for its lattice, in the DFT code (3 atoms): 8 s on 16 vCPUs (AMD EPYC).", "RPBE+D4 single point, with a search for lower electronic states, in the DFT code, 2 runs (96 atoms): 206 to 286 s each on 8 vCPUs (AMD EPYC, Intel Xeon).", "r²SCAN+rVV10 single point, with a search for lower electronic states, in the DFT code, 2 runs (192 atoms): 673 to 948 s each on 16 vCPUs (AMD EPYC, Intel Xeon 6975P-C).", "rev-vdW-DF2 single point, with a search for lower electronic states, in the DFT code, 2 runs (192 atoms): 26 to 32 s each on one H100.", "rev-vdW-DF2 single point, with a search for lower electronic states, in the DFT code, 2 runs (192 atoms): 21 to 27 s each on one H200.", "RPBE+D4 single point, with a search for lower electronic states, in the DFT code, 2 runs (192 atoms): 21 to 24 s each on one H100.", "RPBE+D4 single point, with a search for lower electronic states, in the DFT code, 2 runs (192 atoms): 22 to 26 s each on one H200.", "r²SCAN+rVV10 single point, with a search for lower electronic states, in the DFT code (192 atoms): 79 s on one H200.", "r²SCAN+rVV10 single point, with a search for lower electronic states, in the DFT code (192 atoms): 83 s on one H100.", "r²SCAN relaxation (96 atoms): 51 s on 8 vCPUs (AMD EPYC).", "r²SCAN single point, with a search for lower electronic states, in the DFT code, 2 runs (96 atoms): 340 to 374 s each on 8 vCPUs (AMD EPYC).", "r²SCAN relaxation (324 atoms): 16 s on one H100.", "r²SCAN single point, with a search for lower electronic states, in the DFT code, 2 runs (324 atoms): 81 to 88 s each on one H100."]}